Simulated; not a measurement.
{"subject": "Diffusion of one Fe adatom at a B step (with a triangular microfacet) of Re(0001)", "series": ["Adatoms at a B step (with a triangular microfacet) of Re(0001), in which the adatom changes", "Fe adatoms at a B step (with a triangular microfacet) of metals' close-packed faces, in which the substrate's metal changes"], "substrate": "The cell has Re₁₀₈ and one adatom, in 8.25 × 19.58 Å at 90°, and is 25.1 Å high. It was cut from the hcp crystal (a = 2.752 Å in r²SCAN+rVV10, and r²SCAN+rVV10's c/a of 1.618), with close-packed rows along x, and its lowest 54 atoms are held. The slab is the vicinal (1 0 -1 8) face, whose straight steps have no kinks and lie only four or five rows apart. The clean slab was relaxed in each semilocal method, also from one random shake, which found nothing lower by over 0.02 eV. No other reconstruction was tried, whatever the real face does.", "method": {"r²SCAN+rVV10": "Plane-wave PAW in the DFT code, with a cutoff of 510 eV (the middle of a smooth one), 4 × 2 k-points shifted off Γ, Gaussian smearing of 0.15 eV extrapolated to zero, and a dipole correction. Spin is collinear, with a free moment. Each site and saddle is converged to 0.03 eV/Å on DFT's own forces, and each saddle's DFT curvature along its path is negative or nearly zero, unless a doubt says otherwise. Forces had an SCF tolerance of 1e-6 eV an atom, which is looser than the default. Each energy had the default, and the program's search for lower electronic states.", "PBEsol": "Converged in the same way at its own lattice constant (-0.0%), with a cutoff of 420 eV. Its points began at r²SCAN+rVV10's, and it had no search of its own for other sites or paths.", "RPBE": "Converged in the same way at its own lattice constant (+1.2%), with a cutoff of 420 eV. Its points began at r²SCAN+rVV10's, and it had no search of its own for other sites or paths.", "search": "The learned potential PET-OMat-S v1.0.0, corrected to this case's 73 r²SCAN+rVV10 points, proposed the structures. From 17 unlike places it found 11 sites and traced 10 paths between sites, and 3 exchanges with one surface atom, of which DFT followed the lowest if it came within about 0.6 eV of the hops. Every energy here is DFT's, but which sites a saddle joins, and the stability of each point in other directions, rest on that corrected potential.", "left_out": "The energies have no zero-point or thermal part, and no spin–orbit coupling. The cell is neutral, and the surface has no defects but those named."}, "known_errors": ["Against 5 measured barriers along steps, r²SCAN+rVV10's median error is 35% (0.27 eV), and against 10 measured Ehrlich–Schwoebel barriers it is 0.15 eV (120% of their mean size), with 0.68 eV the worst. PBEsol's are 39% and 136%, and RPBE's 30% and 98%. Always guessing the median measured value would err by 18% and 0.05 eV (44%), so both miss our marks. It was noticed afterwards that one measured descent probably counts from a trap at the step's brink. Counted so, r²SCAN+rVV10's median error falls to 0.10 eV (85%), which still misses. Real steps have kinks, at which descent can be easier. On flat faces, mostly of metals, r²SCAN+rVV10's barriers have a median error of 26% against 87 measurements, which misses our mark of 20%.", "Against 26 measured adsorption energies of metal atoms, nearly all on metals, r²SCAN+rVV10's median error is 26% (0.53 eV; always guessing the measured median gives 15%), and it binds too strongly in 21. That misses our mark of 10%.", "A harder search from other starts, begun on another potential, was made for 7 random cases of this sort (1 slower one had not ended, and may do worse). It changed none of 27 barriers by over 0.03 eV, and 1 more had a value in only one of the searches. Rearranged structures are only met by chance, and it met one over 0.1 eV below the usual search's lowest in none of those cases.", "In 4 random cases at steps, one more layer with a finer k-mesh and more vacuum changed barriers by a mean of 0.02 eV (4% of their mean size) and at most 0.05 eV, and adsorption energies by a mean of 0.01 eV (1% or less of their mean size) and at most 0.01 eV. It changed one case's Ehrlich–Schwoebel barriers by more, from +0.09 to -0.06 eV by a hop, and from -0.07 to -0.16 by exchange. Wider terraces weren't tried. "], "meanings": "An adsorption energy is from the clean slab and the free atom, and is negative where the atom binds. The terrace's hop runs along the step, between the first and second rows behind the edge's own. A barrier for descending counts from the lowest site at the brink, or from the terrace's if the brink has none. An Ehrlich–Schwoebel barrier is the descent's saddle less that of the terrace's hop. In an exchange the adatom takes the place of an atom of the edge, and pushes it out to the step's foot. Exchange on the terrace and along the foot isn't covered, though on some (100) faces it is the terrace's easier move.", "doubts": ["Some of these results are doubtful; see the notes after them."], "energies_eV": {"barrier for hopping on the terrace": {"r²SCAN+rVV10": 0.2, "PBEsol": 0.268, "RPBE": 0.214}, "barrier for hopping along the step's foot": {"r²SCAN+rVV10": 0.436, "PBEsol": 0.33, "RPBE": 0.343}, "barrier for descending by a hop": {"r²SCAN+rVV10": 0.789, "PBEsol": 0.733, "RPBE": 0.62}, "Ehrlich–Schwoebel barrier, by a hop": {"r²SCAN+rVV10": 0.653, "PBEsol": 0.557, "RPBE": 0.476}, "barrier for descending by exchange": {"r²SCAN+rVV10": 0.969, "PBEsol": 0.858, "RPBE": 0.901}, "Ehrlich–Schwoebel barrier, by exchange": {"r²SCAN+rVV10": 0.833, "PBEsol": 0.682, "RPBE": 0.757}, "energy at the step's foot, from the terrace": {"r²SCAN+rVV10": -0.612, "PBEsol": -0.606, "RPBE": -0.474}, "adsorption energy at the step's foot": {"r²SCAN+rVV10": -4.84, "PBEsol": -5.412, "RPBE": -4.175}}, "agreement_between_methods": ["The barrier for hopping along the step's foot spans 0.106 eV among these 3 methods, or 29% of their mean size.", "The adsorption energy at the step's foot spans 1.237 eV among these 3 methods, or 26% of their mean size.", "Of descent by a hop and descent by exchange, descent by a hop is lower in r²SCAN+rVV10, PBEsol and RPBE.", "They agree on the sign of each energy that more than one of them gives."], "rates_per_second": {"about": "At 25, 100, 250 and 400 °C, for crossing one copy of that saddle from the site that its barrier counts from, by transition-state theory with no tunnelling or recrossing. Every method takes r²SCAN+rVV10's prefactors, which treat the adatom alone, on a held slab, as a quantum harmonic oscillator. The prefactors haven't been checked against measurements, and an error of 0.1 eV in a barrier changes a rate 49-fold at 25 °C and 5.6-fold at 400 °C.", "hopping on the terrace": {"prefactor": "2.7e12, 2.7e12, 2.7e12, 2.7e12 (from vibrations of 3.5, 3.6 and 6.6 THz at the site, and 4.6 and 6.7 THz across the saddle)", "r²SCAN+rVV10": "1.1e9, 5.3e9, 3.1e10, 8.4e10", "PBEsol": "7.8e7, 6.4e8, 6.9e9, 2.6e10", "RPBE": "6.4e8, 3.4e9, 2.3e10, 6.6e10", "fastest_over_slowest": "14, 8.3, 4.5, 3.2"}, "hopping along the step's foot": {"prefactor": "2.3e12, 2.3e12, 2.3e12, 2.3e12 (from vibrations of 3.0, 4.4 and 6.6 THz at the site, and 6.0 and 6.3 THz across the saddle)", "r²SCAN+rVV10": "9.9e4, 3.0e6, 1.5e8, 1.3e9", "PBEsol": "6.1e6, 8.1e7, 1.5e9, 7.8e9", "RPBE": "3.7e6, 5.4e7, 1.1e9, 6.3e9", "fastest_over_slowest": "62, 27, 10, 6.2"}, "descending by a hop": {"prefactor": "2.9e12, 2.9e12, 2.9e12, 2.9e12 (from vibrations of 3.2, 3.6 and 6.7 THz at the site, and 4.1 and 6.5 THz across the saddle)", "r²SCAN+rVV10": "1.4e-1, 6.5e1, 7.3e4, 3.6e6", "PBEsol": "1.2e0, 3.7e2, 2.5e5, 9.5e6", "RPBE": "9.7e1, 1.2e4, 3.1e6, 6.6e7", "fastest_over_slowest": "7.2e2, 1.9e2, 42, 18"}, "descending by exchange": {"prefactor": "2.7e12, 2.7e12, 2.7e12, 2.7e12 (assumed to be that for hopping on the terrace, so these rates may be tenfold off or more)", "r²SCAN+rVV10": "1.1e-4, 2.2e-1, 1.2e3, 1.5e5", "PBEsol": "8.3e-3, 6.9e0, 1.4e4, 1.0e6", "RPBE": "1.6e-3, 1.8e0, 5.5e3, 4.8e5", "fastest_over_slowest": "75, 32, 12, 6.8"}}, "sites_and_saddles_in_r²SCAN+rVV10": {"terrace site": {"nearest_neighbours_A": "1 Re at 2.45, 2 Re at 2.49", "distance_beyond_the_edge's_row_A": -3.86, "height_over_the_edge's_row_A": 1.97, "most_displaced_atom_of_the_slab": "Re, by 0.08 Å", "adatom's_Bader_charge_e": 0.24, "adatom's_Hirshfeld_moment_muB": 3.11, "cell's_moment_muB": 2.93, "change_in_the_work_function_eV": -0.3, "atoms_around_the_adatom_A": "Fe 0.00 0.00 0.00; Re 0.00 1.99 -1.43; Re -1.41 -0.36 -2.01; Re 1.41 -0.36 -2.01; Re 0.00 -2.64 -2.57; Re -2.75 1.95 -1.49; Re 2.75 1.95 -1.49; Re 0.00 0.91 -3.87"}, "saddle on the terrace": {"energy_over_the_terrace_site_eV": 0.2, "nearest_neighbours_A": "1 Re at 2.40, 1 Re at 2.42", "distance_beyond_the_edge's_row_A": -3.46, "height_over_the_edge's_row_A": 2.01, "most_displaced_atom_of_the_slab": "Re, by 0.10 Å", "adatom's_Bader_charge_e": 0.26, "adatom's_Hirshfeld_moment_muB": 3.17, "cell's_moment_muB": 3.04, "change_in_the_work_function_eV": -0.31, "adatom's_rough_share_of_the_motion_along_the_path": 0.94, "atoms_around_the_adatom_A": "Fe 0.00 0.00 0.00; Re 0.76 1.63 -1.58; Re -0.71 -0.77 -2.18; Re -2.01 1.54 -1.55; Re 2.07 -0.71 -2.12; Re -0.66 3.83 -1.18; Re 0.71 0.53 -4.01; Re 0.70 -3.02 -2.71; Re -3.43 -0.70 -2.19; Re 3.48 1.57 -1.63"}, "site at the brink": {"energy_over_the_terrace_site_eV": 0.064, "nearest_neighbours_A": "2 Re at 2.47, 1 Re at 2.48", "distance_beyond_the_edge's_row_A": -1.51, "height_over_the_edge's_row_A": 1.97, "most_displaced_atom_of_the_slab": "Re, by 0.08 Å", "adatom's_Bader_charge_e": 0.23, "adatom's_Hirshfeld_moment_muB": 3.17, "cell's_moment_muB": 3.14, "change_in_the_work_function_eV": -0.25, "atoms_around_the_adatom_A": "Fe 0.00 0.00 0.00; Re -1.42 -0.36 -1.99; Re 1.42 -0.36 -1.99; Re 0.00 1.93 -1.55; Re 0.00 -2.62 -2.58; Re -2.75 1.91 -1.58; Re 2.75 1.91 -1.58; Re 0.00 0.97 -3.86"}, "saddle of the descent by a hop": {"energy_over_the_terrace_site_eV": 0.853, "nearest_neighbours_A": "2 Re at 2.38", "distance_beyond_the_edge's_row_A": 0.88, "height_over_the_edge's_row_A": 1.72, "most_displaced_atom_of_the_slab": "Re, by 0.09 Å", "adatom's_Bader_charge_e": 0.16, "adatom's_Hirshfeld_moment_muB": 3.12, "cell's_moment_muB": 2.42, "change_in_the_work_function_eV": -0.27, "adatom's_rough_share_of_the_motion_along_the_path": 0.99, "atoms_around_the_adatom_A": "Fe 0.00 0.00 0.00; Re -1.45 -0.48 -1.83; Re 1.45 -0.48 -1.83; Re 0.00 -2.69 -2.33; Re 0.00 0.93 -3.55; Re -2.75 -2.73 -2.35; Re 2.75 -2.73 -2.35; Re -4.13 -0.45 -1.88"}, "saddle of the descent by exchange": {"energy_over_the_terrace_site_eV": 1.033, "nearest_neighbours_A": "1 Re at 2.37, 1 Re at 2.46, 1 Re at 2.47", "distance_beyond_the_edge's_row_A": -0.74, "height_over_the_edge's_row_A": 1.4, "most_displaced_atom_of_the_slab": "Re, by 1.03 Å, with its neighbours 1 Fe at 2.37, 2 Re at 2.41 Å", "adatom's_Bader_charge_e": 0.14, "adatom's_Hirshfeld_moment_muB": 2.99, "cell's_moment_muB": 2.54, "change_in_the_work_function_eV": -0.14, "adatom's_rough_share_of_the_motion_along_the_path": 0.35, "atoms_around_the_adatom_A": "Fe 0.00 0.00 0.00; Re 0.04 2.07 -1.16; Re -1.35 -1.27 -1.61; Re 1.40 -1.26 -1.61; Re -2.74 0.98 -1.18; Re 2.79 0.98 -1.18; Re 0.03 0.13 -3.44; Re 0.03 -3.50 -2.21; Re -1.42 2.45 -3.05; Re 1.47 2.45 -3.06"}, "site at the step's foot": {"energy_over_the_terrace_site_eV": -0.612, "nearest_neighbours_A": "1 Re at 2.43, 1 Re at 2.63, 1 Re at 2.64, 1 Re at 2.69, 1 Re at 2.70", "distance_beyond_the_edge's_row_A": 2.34, "height_over_the_edge's_row_A": -0.14, "most_displaced_atom_of_the_slab": "Re, by 0.14 Å", "adatom's_Bader_charge_e": 0.26, "adatom's_Hirshfeld_moment_muB": 3.03, "cell's_moment_muB": 2.81, "change_in_the_work_function_eV": -0.09, "atoms_around_the_adatom_A": "Fe 0.00 0.00 0.00; Re 0.01 -0.94 -2.24; Re -1.39 1.44 -1.71; Re 1.40 1.44 -1.71; Re -1.40 -2.27 -0.38; Re 1.41 -2.27 -0.38; Re -2.74 -0.91 -2.08; Re 2.75 -0.91 -2.08; Re 0.01 3.73 -1.24; Re 0.01 1.11 -3.96"}, "saddle along the step's foot": {"energy_over_the_terrace_site_eV": -0.176, "nearest_neighbours_A": "1 Re at 2.38, 1 Re at 2.45, 2 Re at 2.64", "distance_beyond_the_edge's_row_A": 2.21, "height_over_the_edge's_row_A": -0.06, "most_displaced_atom_of_the_slab": "Re, by 0.19 Å", "adatom's_Bader_charge_e": 0.3, "adatom's_Hirshfeld_moment_muB": 3.07, "cell's_moment_muB": 2.47, "change_in_the_work_function_eV": -0.09, "adatom's_rough_share_of_the_motion_along_the_path": 0.9, "atoms_around_the_adatom_A": "Fe 0.00 0.00 0.00; Re 0.00 -2.35 -0.39; Re 0.00 1.64 -1.82; Re 1.37 -0.77 -2.12; Re -1.38 -0.77 -2.12; Re 2.75 -2.16 -0.43; Re -2.76 -2.16 -0.43; Re 2.75 1.58 -1.82; Re -2.75 1.58 -1.82; Re 0.00 -3.10 -2.79"}}, "clean_surface": {"work_function_eV": {"r²SCAN+rVV10": 4.77, "PBEsol": 4.76, "RPBE": 4.51}}, "free_atom": {"moment_muB": {"r²SCAN+rVV10": 4.0, "PBEsol": 4.0, "RPBE": 4.0}}, "notes_on_the_results": {"doubts": ["The search in r²SCAN+rVV10 ended with a site or path that DFT hadn't converged and that might change a barrier."]}, "run_times": ["r²SCAN+rVV10 relaxation of a bulk metal in the DFT code (2 atoms): 15 s on 8 vCPUs (AMD EPYC).", "r²SCAN+rVV10 relaxation of a clean slab (108 atoms): 2,513 s on 16 vCPUs (AMD EPYC 9755).", "search for sites and paths on the learned potential PET-OMat-S v1.0.0 (109 atoms): 160 s on 8 vCPUs (Intel Xeon).", "r²SCAN+rVV10 single points that steer the search in the DFT code, 7 runs (109 atoms): 18 to 32 s each on one H100.", "search for sites and paths on the learned potential PET-OMat-S v1.0.0, corrected to the DFT points so far, 6 runs (109 atoms): 221 to 589 s each on 8 vCPUs (AMD EPYC, Intel Xeon).", "r²SCAN+rVV10 points that settle a minimum, and its search for lower states, in the DFT code, 3 runs (109 atoms): 51 to 111 s each on one H100.", "r²SCAN+rVV10 points that settle a saddle, and its search for lower states, in the DFT code, 8 runs (109 atoms): 62 to 469 s each on one H100.", "r²SCAN+rVV10 single point of a clean slab, with the search for lower states, in the DFT code (108 atoms): 49 s on one H100.", "r²SCAN+rVV10 states of a free atom in the DFT code (1 atoms): 74 s on 8 vCPUs (AMD EPYC).", "r²SCAN+rVV10 single points for the adatom's vibrations in the DFT code, 6 runs (109 atoms): 62 to 75 s each on one H100.", "PBEsol relaxation of a bulk metal in the DFT code (2 atoms): 9 s on 8 vCPUs (AMD EPYC).", "PBEsol relaxation of a clean slab, 2 runs (108 atoms): 116 to 790 s each on 16 vCPUs (AMD EPYC, AMD EPYC 9755).", "PBEsol single point of a clean slab, with the search for lower states, in the DFT code (108 atoms): 512 s on 16 vCPUs (AMD EPYC).", "PBEsol states of a free atom in the DFT code (1 atoms): 20 s on 8 vCPUs (AMD EPYC).", "PBEsol points that settle a minimum, and its search for lower states, in the DFT code, 3 runs (109 atoms): 46 to 66 s each on one H100.", "PBEsol points that settle a saddle, and its search for lower states, in the DFT code, 4 runs (109 atoms): 50 to 181 s each on one H100.", "RPBE relaxation of a bulk metal in the DFT code (2 atoms): 8 s on 8 vCPUs (AMD EPYC).", "RPBE relaxation of a clean slab, 2 runs (108 atoms): 121 to 845 s each on 16 vCPUs (AMD EPYC, AMD EPYC 9755).", "RPBE single point of a clean slab, with the search for lower states, in the DFT code (108 atoms): 647 s on 16 vCPUs (AMD EPYC).", "RPBE states of a free atom in the DFT code (1 atoms): 76 s on 8 vCPUs (AMD EPYC).", "RPBE points that settle a minimum, and its search for lower states, in the DFT code, 3 runs (109 atoms): 39 to 61 s each on one H100.", "RPBE points that settle a saddle, and its search for lower states, in the DFT code, 4 runs (109 atoms): 50 to 260 s each on one H100."]}